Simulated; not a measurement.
{"fragment": "CH3N(CH3)CH2CN(CH2)CH3", "formula": "C6H13N2", "face": "NiSi₂(111)", "about": "Part of a network of reactions for the thermal atomic layer deposition of NiSi2 on itself. The slab was cut from the crystal at rev-vdW-DF2's lattice (a = 5.437 Å), and is 10.9 Å thick, with its lowest 50% of atoms held and Si outermost. In rev-vdW-DF2 it had the lowest surface energy of 18 endings of 9 low-index faces that aren't polar, each in its smallest cell, at chemical potentials midway between those of the film's equilibria with its two neighbouring solids. In rev-vdW-DF2's tests of this slab with Cl, CO and an adatom, a finer k-mesh than the energies' moved an energy of adsorption by up to 0.02 eV (2.5%), a wider cell (where the site was the same) by 0.009 eV (1.1%), and more held layers by 0.01 eV (1.2%), where the percentages are of those energies' mean size.", "method": "Plane-wave PAW DFT. rev-vdW-DF2 made the structures and vibrations, from starts that learned potentials proposed, and r²SCAN+rVV10, optB88-vdW and RPBE are single points on those structures. optB88-vdW is close kin to rev-vdW-DF2, so their agreement shows little, and RPBE has no dispersion, so it binds large fragments too weakly. A star marks what is adsorbed. Each fragment is alone in its cell on a clean face, where a film that grows is crowded and rough. Energies are electronic, with no zero-point energy unless they say so. The slab is Ni36Si72, with its lowest 54 atoms held, in a cell of 1.15 nm² by 27.5 Å, with a dipole correction. Its k-mesh is 2×2 shifted for structures and 3×3 shifted for energies, which are extrapolated from a Gaussian smearing of 0.2 eV. Each energy had a search for lower electronic states. rev-vdW-DF2's also tested for a magnet, and the other methods have spin only where it found one. Free molecules and solids were relaxed in rev-vdW-DF2 too, in cells and meshes of their own, and each method has one cutoff for them and the slab. Atoms count as bonded within 1.22 times the sum of their covalent radii plus 0.1 Å, and hollows of different stacking aren't told apart. Wavenumbers are with the slab held still, so by the reduced mass the stretch of a bond to one of its atoms is too low, by up to about half where that atom is much the lighter.", "search": "The learned potential PET-MAD relaxed 112 starts, which were made by docking it at random sites. It then tried 96 changes to the lowest. Another learned potential relaxed 144 more starts. DFT relaxed 2 of the proposed structures.", "known_errors": ["Against 9 binding energies of H, O and small molecules on Ru, Rh and Ir, derived from measurements, the mean absolute error was 0.33 eV (29% of the mean size) in rev-vdW-DF2, 0.49 (43%) in r²SCAN+rVV10, 0.33 (29%) in optB88-vdW and 0.29 (25%) in RPBE. In rev-vdW-DF2, all of them were too strong. RPBE's error is mostly that of NH₃ and two alkanes, which it binds too weakly or not at all. In rev-vdW-DF2, 7 differences between them of over 0.2 eV (0.61 on average) were 25% off, and 100% had the right sign. So rev-vdW-DF2 missed our pass mark (0.2 eV and 25%, with differences under 50% off and 85% right in sign). Trends between faces are barely tested. No measured case had a halogen, a precursor or a large ligand, or was on Mo or a compound.", "A random 75 early fragments were searched again, about three times as hard and from another seed. In rev-vdW-DF2 that found a state over 0.1 eV lower (3% of a mean formation energy) in 6 of them, by at most 0.8 eV. The larger ones among them had had about 50 to 65 starts on PET-MAD, where later ones have 112."], "first_starts_that_became_something_else_on_PET-MAD": {"cyclo[C(CH2N(CH3)2)CH2N(CH3)]*": 2, "CH3N(CH2)CCH2* + N(CH3)2*": 1, "cyclo[CH(CH2N(CH3)2)CHN(CH3)]*": 1}, "formation_energy_eV": {"reaction": "6 CH4(g) + 2 NH3(g) → CH3N(CH3)CH2CN(CH2)CH3* + 8.5 H2(g)", "rev-vdW-DF2": 5.31, "r²SCAN+rVV10": 5.87, "optB88-vdW": 5.26, "RPBE": 8.39, "range": "3.13 eV, 50% of their mean size (0.61 eV without RPBE)", "signs": "agree"}, "in_rev-vdW-DF2": {"bonded": "C to 1 Si; C to 1 Ni and 1 Si; N to 1 Si", "bonds_to_the_slab_Å": {"C1–Si(s)": [1.93], "C9–Si(s)": [1.91], "C9–Ni(s)": [2.08], "N13–Si(s)": [2.01]}, "own_bonds_Å": {"C1–N4": 1.45, "N4–C5": 1.45, "N4–C9": 1.45, "C9–C10": 1.52, "C10–N13": 1.52, "N13–C14": 1.48, "N13–C18": 1.49}, "bader_charge_e": -1.48, "bader_charges_e": {"C1": -0.26, "N4": -1.0, "C5": 0.35, "C9": -0.45, "C10": 0.24, "N13": -1.13, "C14": 0.28, "C18": 0.27}, "work_function_eV": {"clean": 4.74, "with_it": 3.42}, "d_band_centre_of_the_bonded_atoms_when_clean_eV": -2.67, "largest_move_of_a_slab_atom_Å": 0.11, "structure_Å": "C1 0.00 0.00 1.85; H2 0.40 -0.99 2.12; H3 0.49 0.74 2.52; N4 -1.44 -0.03 1.92; C5 -2.02 -0.62 3.11; H6 -1.53 -1.58 3.32; H7 -1.91 0.01 4.02; H8 -3.09 -0.81 2.95; C9 -2.21 1.01 1.27; C10 -2.63 2.21 2.09; H11 -3.64 2.55 1.79; H12 -2.67 1.98 3.17; N13 -1.76 3.45 1.95; C14 -0.41 3.26 2.54; H15 -0.51 2.89 3.57; H16 0.12 4.22 2.53; H17 0.16 2.55 1.93; C18 -2.41 4.60 2.64; H19 -3.43 4.73 2.26; H20 -1.83 5.52 2.43; H21 -2.42 4.42 3.72; Si(s) 0.39 0.30 -0.01; Ni(s) -1.54 1.49 -0.64; Si(s) -3.51 0.32 0.06; Si(s) -1.58 3.72 -0.03"}, "run_times": ["a search for a fragment's poses with the learned potential PET-MAD (129 atoms): 994 s on 16 vCPUs (AMD EPYC).", "relaxations with a learned potential, and not DFT (129 atoms): 31 s on one shared H100.", "rev-vdW-DF2 relaxation of a slab, 3 runs (108 to 129 atoms): 33 to 251 s each on 16 vCPUs (AMD EPYC, Intel Xeon).", "rev-vdW-DF2 single point on a slab, with a search for lower electronic states, 3 runs (108 to 129 atoms): 26 to 372 s each on 16 vCPUs (AMD EPYC).", "r²SCAN+rVV10 single point on a slab, with a search for lower electronic states, 2 runs (108 to 129 atoms): 128 to 163 s each on 16 vCPUs (AMD EPYC).", "optB88-vdW single point on a slab, with a search for lower electronic states, 2 runs (108 to 129 atoms): 47 to 241 s each on 16 vCPUs (AMD EPYC, Intel Xeon).", "RPBE single point on a slab, with a search for lower electronic states, 2 runs (108 to 129 atoms): 45 to 163 s each on 16 vCPUs (AMD EPYC, Intel Xeon).", "rev-vdW-DF2 force constants of an adsorbate by finite differences in the DFT code, 4 runs (129 atoms): 481 to 1,504 s each on 16 vCPUs (AMD EPYC, Intel Xeon)."]}